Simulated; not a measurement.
{"defect": "La in place of Hf", "place": "5.3 Å from the electrode's outer plane at interface 1, in the monoclinic HfO₂", "stack": "monoclinic HfO₂(010) between Mo(110) electrodes with 5.6 more O per nm²", "series": ["La in place of the oxide's cation, in a stack of monoclinic HfO₂(010) between Mo(110) electrodes with 5.6 more O per nm², by its depth"], "model": "The clean cell has 255 atoms and an area of 107 Å², with sides of 10.6 and 10.2 Å. It repeats the electrode and the oxide with no vacuum, so it's a shorted capacitor with two interfaces, whose outer planes of metal are 21.5 Å apart. The electrode is 5 atomic planes of bcc Mo(110). It's strained by +2.5% and −1.0% in the plane, to fit the oxide, which has r²SCAN's lattice. The oxide has 6 O atoms beyond its formula for each interface. From interface 1 to 2, its planes of 8 cations have 14, 16, 16, 16, 16, 16, 16 and 14 O atoms before, between and after them. The learned potential PET-MAD annealed its faces from 2200 K, with springs that kept the electrode whole and the layers from mixing. r²SCAN took the lowest of 3 such stacks, tried 14 local disturbances on it (none of the last round lowered it by over 0.06 eV), and relaxed its atoms and period. It is one model, and a real interface has many structures.", "method": "Plane-wave PAW DFT, with waves that fade out about a cutoff of 510 eV and end at 561, a shifted 2×2×1 k-mesh and 0.2 eV of Gaussian smearing, extrapolated to none. The meta-GGA r²SCAN and the screened hybrid HSE06 each relaxed all the atoms, and the meta-GGA LAK is a single point on r²SCAN's structures. Each functional's last run had a search for lower electronic states, and a free spin unless a note says otherwise. A hybrid gives the oxide the widest gap of these, and is the least suited to the metal. The learned potential PET-MAD relaxed 13 starts at this site. r²SCAN relaxed 2 of the resulting forms, and then the lowest with its ions moved as for a higher and a lower charge. HSE06 began from r²SCAN's lowest, from any near rival of another charge, and with those moves if a level lay near the Fermi level. Before r²SCAN's lowest form was chosen, another learned potential relaxed 64 distortions of the best so far, which gave no new form to try. The lattice is the clean stack's. Every formation energy includes r²SCAN's step to a 4×4×1 mesh, which is +0.01 eV. The oxide's band edges are its bulk's in the same functional, lined up by the potential at its inner atoms. The cell is neutral, so any charge on the defect comes from the electrodes, whose Fermi level sets it. Every value is for this cell's 9.4 × 10¹³ defects per cm², with no correction to a lone defect. Inside the oxide that density favours smaller charges, lowers a positive defect's levels and raises a negative one's. No value has vibrations or temperature.", "known_errors": "Against 10 measured barriers for electrons, in stacks with stoichiometric interfaces, HSE06 was 1.34 eV off on average (42% of their size), mostly too low. That failed our check, as it did no better between like cases than predicting no change. Against 8 measured barriers for electrons, in stacks with oxidised interfaces, HSE06 was 0.80 eV off on average (25% of their size), mostly too low. That failed our check, as it did no better between like cases than predicting no change. A defect's shift of the barrier had the measured sign in 9 of 9 cases in HSE06, as a median over sites, though 7 of those medians were under 0.1 eV. No formation energy or size of a shift was checked. Where this model's barriers differ from a real gate's, a defect inside the oxide can take another charge there, and its energy differs by about its charge times that. In r²SCAN, doubling the cell's area (at one k-point) lowered the formation energies of charged defects inside the oxide by 0.07 to 0.21 eV in HfO₂ (four cases, averaging 3.5% of their mean size) and by 0.4 to 0.5 eV in SiO₂ (three, 23%). It moved two in amorphous Al₂O₃ by −0.1 and +0.7 eV, the second of which had rebuilt the small cell's glass, and two at an interface by up to 0.06 eV. A harder search, from other random starts, agreed within 0.02 eV in 22 of 23 sampled cases, and lowered one O vacancy in a glass by 1.4 eV (23%). Both used only PET-MAD. Further starts from another learned potential lowered 5 of 50 cases by over 0.1 eV, by a median of 0.4 eV (19%) and up to 4.8, and the method says whether this case had those. No search annealed, so a lower form can still be missed, above all in a glass.", "conventions": "A formation energy exchanges atoms with double hcp La and hcp Hf. A solid element has its r²SCAN structure and no spin, and a hybrid's energy for a metal is a doubtful zero. Edges and peaks count from the Fermi level, and the near atoms' places from the defect, with z rising through the oxide from interface 1 to 2. The barrier runs from the Fermi level to the oxide's conduction edge, and HSE06's is for its own relaxed stack. The bands' shift fades towards a far electrode because the two are shorted. A peak is one in the density of Kohn–Sham states on the oxide's atoms near the defect, between −5 and +2.8 eV, and isn't a charge transition level. An orbital of both spins that lay wholly on those atoms would count as two states. The defect's charge state counts from the clean site, and is inferred from the count of electrons, the spin and the electrode's gain of Bader electrons, where those agree. Other charge states are given if they were found within 0.7 eV in r²SCAN, or 0.35 in HSE06. The electrode's gain is a tenth to four fifths of the charge, since the oxide's polarisation offsets part of it, and its outer layer can take part.", "the_site_in_the_clean_stack_in_r²SCAN": [{"atom": "Hf109", "bonds_angstrom": ["O 2.01", "O 2.07", "O 2.17", "O 2.17", "O 2.19", "O 2.21", "O 2.25"], "bader_charge": 2.72}], "formation_energy_eV": {"HSE06": 1.02, "LAK": 1.58, "r²SCAN": 1.12}, "inferred_charge_state": {"HSE06": "−1", "LAK": "−1", "r²SCAN": "−1"}, "electron_barrier_of_the_clean_interface_eV": {"HSE06": 1.67, "LAK": 1.47, "r²SCAN": 1.32}, "agreement_of_the_functionals": {"formation_energy": "the same sign in all, with a spread of 0.56 eV, or 45% of its mean size"}, "relaxed_structure": {"HSE06": {"bonds_angstrom": {"La256": {"O93": 2.24, "O117": 2.26, "O121": 2.35, "O103": 2.41, "O104": 2.43, "O98": 2.43, "O124": 2.45}}, "largest_move_of_a_host_atom_angstrom": {"within 5 Å": 0.24, "beyond": 0.14}, "near_atoms_angstrom": {"La256": [0.0, 0.0, 0.0], "O93": [-1.06, 1.11, -1.62], "O117": [0.1, 1.92, 1.19], "O121": [-1.36, -1.0, 1.64], "O103": [-1.51, -1.52, -1.11], "O104": [2.0, 1.14, -0.77], "O98": [1.37, -1.42, -1.41], "O124": [1.49, -1.01, 1.66], "Hf112": [1.79, 2.77, 0.47], "Hf87": [-0.13, -2.32, -2.57], "Hf89": [-2.71, 0.05, -2.21], "Hf135": [-0.04, -2.3, 2.63], "Hf114": [2.63, -2.3, 0.42], "Hf115": [-2.7, -2.28, 0.46], "O119": [0.86, -3.29, 1.06], "Hf88": [2.77, -0.03, -2.25], "O105": [-3.52, 1.05, -0.56]}}, "r²SCAN": {"bonds_angstrom": {"La256": {"O93": 2.24, "O117": 2.26, "O121": 2.35, "O103": 2.41, "O104": 2.44, "O98": 2.44, "O124": 2.44}}, "largest_move_of_a_host_atom_angstrom": {"within 5 Å": 0.24, "beyond": 0.14}}}, "electrons": {"HSE06": {"oxide_edges_nearest_the_defect_in_the_clean_stack_eV": {"valence": -4.03, "conduction": 1.65}, "those_edges_as_the_layer_of_defects_shifts_them_eV": {"valence": -3.85, "conduction": 1.83}, "peaks_that_it_adds_in_that_gap": "none found", "bader_electrons_gained_by_the_electrode": -0.41, "bader_charges": {"La256": 2.18, "O93": -1.34, "O117": -1.35, "O121": -1.4, "O103": -1.39, "O104": -1.36, "O98": -1.41}, "their_changes_from_the_clean_stack": {"O93": 0.02, "O117": 0.01, "O121": 0.01, "O103": 0.01, "O104": 0.01, "O98": 0.01}, "spin_on_the_near_atoms_muB": 0.0, "shift_of_the_oxide's_bands_eV_by_distance_from_that_interface": {"5 Å": 0.16, "9 Å": 0.19, "12 Å": 0.13, "15 Å": 0.08, "17 Å": 0.04}}, "LAK": {"oxide_edges_nearest_the_defect_in_the_clean_stack_eV": {"valence": -3.36, "conduction": 1.45}, "those_edges_as_the_layer_of_defects_shifts_them_eV": {"valence": -3.18, "conduction": 1.62}, "peaks_that_it_adds_in_that_gap": "none found", "bader_electrons_gained_by_the_electrode": -0.41, "bader_charges": {"La256": 2.17, "O93": -1.34, "O117": -1.35, "O121": -1.4, "O103": -1.39, "O104": -1.37, "O98": -1.4}, "their_changes_from_the_clean_stack": {"O93": 0.02, "O117": 0.02, "O121": 0.01, "O103": 0.01, "O104": 0.01, "O98": 0.02}, "spin_on_the_near_atoms_muB": 0.0, "shift_of_the_oxide's_bands_eV_by_distance_from_that_interface": {"5 Å": 0.16, "9 Å": 0.19, "12 Å": 0.13, "15 Å": 0.09, "17 Å": 0.04}}, "r²SCAN": {"oxide_edges_nearest_the_defect_in_the_clean_stack_eV": {"valence": -3.29, "conduction": 1.3}, "those_edges_as_the_layer_of_defects_shifts_them_eV": {"valence": -3.12, "conduction": 1.47}, "peaks_that_it_adds_in_that_gap": "none found", "bader_electrons_gained_by_the_electrode": -0.39, "bader_charges": {"La256": 2.14, "O93": -1.32, "O117": -1.32, "O121": -1.38, "O103": -1.37, "O104": -1.34, "O98": -1.38}, "their_changes_from_the_clean_stack": {"O93": 0.02, "O117": 0.01, "O121": 0.01, "O103": 0.01, "O104": 0.01, "O98": 0.02}, "spin_on_the_near_atoms_muB": 0.0, "shift_of_the_oxide's_bands_eV_by_distance_from_that_interface": {"5 Å": 0.15, "9 Å": 0.19, "12 Å": 0.13, "15 Å": 0.08, "17 Å": 0.04}}}, "run_times": ["search of the defect's forms with the learned potential PET-MAD (255 atoms): 149 s on 16 vCPUs (Intel Xeon).", "relaxation with r²SCAN (255 atoms): 154 s on 16 vCPUs (AMD EPYC).", "single point with r²SCAN, 4 runs (255 atoms): 282 to 1,265 s each on 32 vCPUs (AMD EPYC).", "relaxation with r²SCAN, 4 runs (255 atoms): 285 to 724 s each on 32 vCPUs (AMD EPYC, Intel Xeon).", "relaxations with a learned potential, and not DFT (255 atoms): 11 s on one shared H100.", "single point with HSE06, 2 runs (255 atoms): 253 to 289 s each on one H100.", "relaxation with HSE06 (255 atoms): 40 s on one H200.", "single point with HSE06 (255 atoms): 215 s on one H200.", "relaxation with HSE06 (255 atoms): 66 s on one H100.", "single point with LAK, 2 runs (255 atoms): 1,455 to 2,205 s each on 32 vCPUs (AMD EPYC, Intel Xeon)."]}